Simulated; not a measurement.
{"formula": "InUI6", "space_group": "R-3", "property": "refractive index and optical absorption", "method": {"name": "r²SCAN+U by independent particles, moved to HSE06's gap, without excitons, local fields, phonons or spin–orbit coupling", "program": "dft", "known_error": "We have no test on magnets, and in our tests on 54 other crystals with direct gaps over 1.2 eV, it missed the refractive index measured below the gap by 3% on average."}, "notes": ["In a magnet one shift for all transitions is crude, and those within an ion's own shell, which colour many such crystals, are missing. With uranium, spin–orbit coupling could lower the edge by anything from almost nothing to about 1.2 eV, and no value from this spectrum is corrected for that. If p, d or f levels of uranium and I form a band edge, spin–orbit coupling mixes them, which can brighten a weak or forbidden transition, though not one that parity forbids, and can shrink the spread between polarisations. r²SCAN+U misplaces the f levels of uranium, so the transitions from or to them are unreliable.", "Spin–orbit coupling, which is left out, splits a partly filled f shell, and may change the gap and this spectrum markedly.", "The onsets share the error of HSE06's gap. We have no test on such magnets, and in our tests on four magnetic dioxides of actinides HSE06 missed the measured gap by 0.3 eV on average.", "The remaining notes are on the crystal's structure and ground state.", "The ground state's moments on uranium are the spins alone, without the orbital moments that spin–orbit coupling brings. The real moments on uranium, and their order, may be quite different, or they may vanish.", "In our tests on UO₂, CeO₂ and CeF₃, the gap in r²SCAN+U was about 1 to 3 eV too narrow (against the measured gaps in Chen and Kaltsoyannis, J. Phys. Chem. C 126, 11426, 2022; Lukens et al., Chemical Science, 2023; and Itoh et al., Journal of Luminescence, 2009).", "With spin–orbit coupling a gap in r²SCAN+U is usually too narrow, so it needn't be nearer the real one than the gap without.", "r²SCAN+U can choose the wrong magnetic order, or give one to a crystal that really has none."], "caution": "Some of these results are doubtful; see the notes after them.", "values": {"refractive_index_at_long_wavelengths": 2.44, "electronic_permittivity": 5.95, "refractive_index_at_589_nm": 2.44, "refractive_index_at_589_nm_by_polarisation": {"across c": 2.43, "along c": 2.47}, "birefringence_at_long_wavelengths": 0.066, "birefringence_at_589_nm": 0.035, "abbe_number": null, "onset_of_direct_absorption_at_1_per_μm_eV": 1.1, "onset_above_band_gap_eV": 0.02, "onset_of_direct_absorption_at_10_per_μm_eV": 1.27, "direct_absorption_at_589_nm_per_μm": 0, "efficiency_of_an_ideal_solar_cell_0.5_μm_thick_by_direct_absorption_percent": 23.8}, "structure": {"cell": {"a": 7.508, "c": 20.749}, "sites": [["In", "3a", 0, 0, 0], ["U", "3b", 0, 0, 0.5], ["I", "18f", -0.0102, 0.3188, 0.0812]], "relaxed_in": "r²SCAN+U (U = 1 eV on uranium)", "starting_structure": "a calculated one from the Alexandria database"}, "ground_state": {"method": "r²SCAN+U", "program": "dft", "energy_above_hull_meV_per_atom": 77, "magnetic_order": "antiferromagnetic", "kind_of_order_is_decided_in_this_method": false}, "notes_on_the_results": {"notes": ["Every transition is moved up by 0.44 eV, which makes the least direct gap 1.09 eV, as in HSE06. That is also its band gap.", "The transition across r²SCAN+U's least direct gap is weak: its Kane energy 2|p|²/m is 0.15 eV, as a mean over polarisations (0.13 across c and 0.18 along c). The first transition at that point whose mean Kane energy is 1 eV or more lies 2.24 eV higher.", "Some polarisation reaches 1 per μm at 1.09 eV, and at 1.18 eV all of them do, a spread of 0.09 eV.", "Up to 8 eV, the mean ε₂, smoothed by 0.1 eV, has peaks of 3.5 at 1.3 eV, 2.9 at 3.0 eV, 6.8 at 5.0 eV and 5.9 at 6.7 eV.", "The mean index rises by 0.3016 from 656 to 486 nm, for an Abbe number of 4.8, which doesn't count, since the crystal absorbs at or near those wavelengths.", "Sunlight (AM1.5G) offers 44.5 mA/cm² above the band gap of 1.09 eV, of which a film 500 nm thick on a mirror, with no reflection at its front, absorbs 32.9. With only the radiative loss of a perfect absorber with that gap, a film's efficiency would be 23.8%.", "The order of its spins splits polarisations that the given structure makes alike, so the spread of the onsets is unsure, and the birefringence may owe something to that order.", "The remaining notes are on the crystal's structure and ground state.", "The magnetic order is undecided, since the lowest states are too close to rank with confidence."]}, "run_times": {"this_property": ["HSE06 single point with band energies, 2 runs (16 atoms, 12 k-points, bands at 7 k-points, spin-polarised): 11 to 12 min each on 32 vCPUs.", "PBEsol+U single point, 2 runs (16 atoms, 4 k-points, spin-polarised): 11 s to 2.4 min each on 4 vCPUs (AMD EPYC).", "PBEsol+U search for the lowest filling of the orbitals (16 atoms, 4 k-points, spin-polarised, light settings): 2.1 min on 4 vCPUs (AMD EPYC).", "r²SCAN+U single point with independent-particle optics, 2 runs (16 atoms, 75 k-points, spin-polarised): 93 s (1 k-point for the optics, 53 empty bands) and 36 min (136 empty bands, k·p interpolation between the k-points) on 16 vCPUs (AMD EPYC).", "Together these used 22 vCPU-hours."]}}